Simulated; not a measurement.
{"formula": "NdCo2Al8", "space_group": "Pbam", "property": "plasma frequency and Fermi velocity", "method": {"name": "r²SCAN", "program": "Our DFT code and BoltzTraP2 26.3.1", "known_error": "In our tests on 28 metals, its plasma frequencies missed the measured ones by 13% in the median and were mostly too high, most of all in the magnets Fe and FeSn, at 1.7 and 2.6 times the measured."}, "notes": ["BoltzTraP2 interpolated the bands from 990 irreducible k-points. The sums over the Fermi surface are at 300 K, without spin–orbit coupling. The plasma frequency is Drude's, unscreened. All electrons are taken to have one mean free path λ, which isn't calculated. Correlations that make electrons heavier are left out.", "The remaining notes are on the crystal's structure and ground state.", "Nd is calculated as trivalent, with its 4f electrons held in the core, so their moment and levels are left out. Its PAW file is pslibrary's, regenerated with an added f projector that was set by agreement with VASP."], "values": {"plasma_frequency_eV": 2.39, "rms_fermi_velocity_1e5_m_per_s": 3.06, "resistivity_times_mean_free_path_1e-16_ohm_m2": 29.6, "lowest_plasma_frequency_eV": 1.51, "highest_plasma_frequency_eV": 3.22, "resistivity_times_mean_free_path_along_best_axis_1e-16_ohm_m2": 19.2, "resistivity_times_mean_free_path_along_worst_axis_1e-16_ohm_m2": 55.8}, "structure": {"cell": {"a": 12.395, "b": 14.299, "c": 3.978}, "sites": [["Nd", "4g", 0.1592, 0.1816, 0], ["Co", "4g", 0.0345, 0.5944, 0], ["Co", "4g", 0.1516, 0.9037, 0], ["Al", "2a", 0, 0, 0], ["Al", "2d", 0, 0.5, 0.5], ["Al", "4g", 0.0962, 0.7472, 0], ["Al", "4g", 0.1593, 0.4559, 0], ["Al", "4h", 0.027, 0.8683, 0.5], ["Al", "4h", 0.0463, 0.3213, 0.5], ["Al", "4h", 0.1586, 0.6202, 0.5], ["Al", "4h", 0.1689, 0.0076, 0.5], ["Al", "4h", 0.236, 0.8284, 0.5]], "relaxed_in": "r²SCAN", "starting_structure": "a calculated one from the Materials Project"}, "ground_state": {"method": "r²SCAN", "program": "our DFT code", "energy_above_hull_meV_per_atom": 0, "magnetic_order_without_4f_moments": "none"}, "notes_on_the_results": {"notes": ["The plasma frequency is 3.22 eV along c, 2.12 along b and 1.51 along a, with a root mean square of 2.39. On their own k-mesh, these sums have 0.38 states per eV and atom at the Fermi level.", "The resistivity times λ is 19.2 × 10⁻¹⁶ Ω m² along c, 31.9 along b and 55.8 along a, with a harmonic mean of 29.6."]}, "run_times": {"this_property": ["Our DFT code, r²SCAN single point with band energies, 10 runs (44 atoms, 84 k-points): from 38 s (bands at 30 k-points) to 2.4 min (bands at 495 k-points) on 16 vCPUs (AMD EPYC), summing to 16 min.", "BoltzTraP2, band interpolation and Boltzmann transport, 5 runs (44 atoms, 18 bands): from 3 s (30 irreducible k-points) to 7 s (990 irreducible k-points) on 4 vCPUs (AMD EPYC), summing to 19 s.", "Together these used 4.4 vCPU-hours."]}}